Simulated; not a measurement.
{"formula": "K2CoCr4O14·2H2O", "space_group": "P-1", "property": "dielectric response", "method": {"name": "r²SCAN+U (U = 2.3 eV on Co and 1 eV on Cr) finite displacements for the vibrations and the Born charges, by forces and Berry phases, and HSE06 perturbation theory for the electronic permittivity, at 0 K, in its magnetic order", "program": "dft", "known_error": "In our tests of this method on magnetic insulators in which HSE06 gave a value, most of them with a U, the electronic permittivity was typically 5% from the measured one (12 crystals, whose mean errors reached 10%), and the static one typically 7% (15, many measured at room temperature, whose mean errors reached 21%), but no tested crystal was molecular or hydrogen-bonded."}, "notes": ["Perturbation theory here doesn't take r²SCAN with spin, so the electronic permittivity is HSE06's, on the same structure.", "Harmonic stretches of bonds to H lie several per cent above the real ones.", "Any group that turns in the real crystal, and would add to the static permittivity, is held here in one orientation.", "The indices and the reflectance, at normal incidence, hold well below the gap and above the vibrations, and the polarisability is by Clausius and Mossotti's relation. A single permittivity is a mean over directions, and the single index and the reflectance follow from the mean electronic permittivity. The principal indices are listed lowest first, and the birefringence is their spread.", "Tensors have x along a and y in the plane of a and b, and a Born tensor is that of the atom at its site's listed position, with a row for each direction of the field. An element's sites are numbered in the structure's order.", "The listed frequencies are harmonic, at Γ and transverse, with each degenerate set given once. Stability away from Γ wasn't calculated.", "The remaining notes are on the crystal's structure and ground state.", "In our tests on oxides, the gap in r²SCAN with a U missed measured ones by 0.5 eV on average, and was about as often too wide as too narrow.", "r²SCAN+U can choose the wrong magnetic order, or give one to a crystal that really has none."], "caution": "The crystal's structure or ground state is in some doubt; see the notes after the results.", "values": {"static_permittivity": 6.27, "electronic_permittivity": 3.0, "ionic_permittivity": 3.27, "refractive_index": 1.73, "principal_refractive_indices": [1.651, 1.703, 1.84], "birefringence": 0.19, "reflectance_below_the_gap": 0.072, "electronic_polarisability_Å3_per_formula_unit": 34.6, "static_permittivity_tensor": [[6.09, -0.38, -0.49], [-0.38, 6.84, 0.81], [-0.49, 0.81, 5.89]], "electronic_permittivity_tensor": [[2.86, -0.23, 0.01], [-0.23, 3.24, 0.15], [0.01, 0.15, 2.91]], "born_charges_e": [{"site": "K", "mean": 1.38, "tensor": [[1.46, 0.07, -0.03], [0.1, 1.27, -0.11], [0.09, -0.13, 1.39]]}, {"site": "Co", "mean": 2.35, "tensor": [[1.9, -0.09, 0.06], [-0.25, 2.9, -0.39], [0.13, 0.06, 2.27]]}, {"site": "Cr1", "mean": 3.06, "tensor": [[2.67, -1.3, -0.22], [-0.19, 3.4, 0.24], [-0.08, 0.44, 3.11]]}, {"site": "Cr2", "mean": 3.02, "tensor": [[3.21, -0.07, -0.37], [-1.01, 3.01, 0.57], [-0.41, 0.16, 2.83]]}, {"site": "O1", "mean": -1.13, "tensor": [[-1.92, 0.06, 0.6], [-0.02, -0.59, -0.01], [0.86, -0.07, -0.89]]}, {"site": "O2", "mean": -1.32, "tensor": [[-0.55, -0.05, -0.02], [0, -2.58, -0.88], [0.02, -0.79, -0.84]]}, {"site": "O3", "mean": -1.02, "tensor": [[-1.36, -0.02, -0.75], [0.02, -0.32, -0.14], [-0.71, 0.01, -1.38]]}, {"site": "O4", "mean": -1.25, "tensor": [[-0.56, 0.38, -0.4], [0.11, -1.58, 0.93], [-0.19, 0.81, -1.6]]}, {"site": "O5", "mean": -1.1, "tensor": [[-1.29, -0.17, -0.14], [-0.23, -1.08, -0.11], [0.15, -0.08, -0.93]]}, {"site": "O6", "mean": -1.15, "tensor": [[-0.8, -0.5, 0.35], [-0.31, -1.44, 0.74], [0.29, 0.72, -1.19]]}, {"site": "O7", "mean": -1.12, "tensor": [[-1.28, -0.07, -0.69], [-0.18, -0.68, -0.26], [-1.05, -0.45, -1.39]]}, {"site": "O8", "mean": -1.75, "tensor": [[-2.01, 1.4, 1.06], [1.53, -2.17, -1.17], [0.89, -0.83, -1.06]]}, {"site": "H1", "mean": 0.55, "tensor": [[0.72, -0.17, 0.36], [-0.15, 0.39, 0.04], [0.14, 0.17, 0.55]]}, {"site": "H2", "mean": 0.64, "tensor": [[0.74, 0.49, 0.23], [0.44, 0.92, 0.37], [-0.05, 0.01, 0.26]]}], "infrared_active_frequencies_cm-1": [65, 76, 81, 92, 108, 117, 126, 129, 141, 161, 188, 207, 231, 235, 250, 251, 281, 340, 359, 363, 371, 380, 385, 412, 424, 492, 602, 744, 786, 863, 928, 960, 990, 993, 1006, 1019, 1632, 3348, 3569], "permittivity_that_each_adds": [0.03, 0.51, 0.43, 0.09, 0.37, 0.18, 0.19, 0.09, 0.07, 0.07, 0.0, 0.15, 0.08, 0.05, 0.04, 0.01, 0.03, 0.0, 0.03, 0.03, 0.02, 0.01, 0.05, 0.01, 0.0, 0.08, 0.01, 0.34, 0.01, 0.02, 0.04, 0.04, 0.05, 0.02, 0.05, 0.04, 0.01, 0.01, 0.01], "other_optical_frequencies_cm-1": [51, 60, 76, 81, 85, 92, 96, 120, 123, 124, 144, 162, 183, 226, 234, 246, 259, 316, 338, 369, 378, 386, 390, 408, 420, 497, 609, 758, 769, 853, 918, 965, 975, 983, 1021, 1029, 1634, 3345, 3570], "highest_polar_longitudinal_frequency_cm-1": 3579}, "structure": {"cell": {"a": 6.751, "b": 7.704, "c": 7.839, "alpha": 88.67, "beta": 81.05, "gamma": 64.08}, "sites": [["K", "2i", 0.2943, 0.2578, 0.3275], ["Co", "1a", 0, 0, 0], ["Cr", "2i", 0.2562, 0.7979, 0.3381], ["Cr", "2i", 0.276, 0.4984, 0.8388], ["O", "2i", 0.0313, 0.7888, 0.4269], ["O", "2i", 0.164, 0.7176, 0.9213], ["O", "2i", 0.1526, 0.4768, 0.6887], ["O", "2i", 0.2055, 0.9499, 0.1833], ["O", "2i", 0.2446, 0.0474, 0.8318], ["O", "2i", 0.2775, 0.3456, 0.9834], ["O", "2i", 0.3707, 0.8599, 0.4734], ["O", "2i", 0.4434, 0.5622, 0.252], ["H", "2i", 0.1867, 0.096, 0.7252], ["H", "2i", 0.2606, 0.1537, 0.8856]], "relaxed_in": "r²SCAN+U (U = 2.3 eV on Co and 1 eV on Cr)", "starting_structure": "a calculated one from the Materials Project"}, "ground_state": {"method": "r²SCAN+U", "program": "dft", "energy_above_hull_meV_per_atom": 2, "magnetic_order": "ferromagnetic", "kind_of_order_is_decided_in_this_method": false}, "notes_on_the_results": {"notes": ["Of the 3.27 that the ions add to the mean permittivity, 0.51 comes from the vibration at 76 cm⁻¹ (kinetic energy 61% O and 31% K), 0.43 from that at 81 cm⁻¹ (63% K and 29% O) and 0.37 from that at 108 cm⁻¹ (54% K and 38% O). The polar vibrations' mean frequency, weighted by what each adds and taken over inverse squares, is 116 cm⁻¹.", "The lowest optical vibration's kinetic energy is 62% O and 29% Cr, and the highest one's 94% H.", "The structure's symmetry forbids piezoelectricity.", "For comparison, the crystal was relaxed again and calculated wholly in PBEsol, with a U of 3.32 eV on Co and 2.8 eV on Cr. Its volume there is 0.5% larger. Its gap on the k-mesh is then 1.99 eV. That gives a mean electronic permittivity of 3.37 and a static one of 6.71, with the lowest vibration at 53 cm⁻¹. That relaxation, and any run in PBEsol with phonons or Berry phases, count in this record's times, but not in its values.", "The remaining notes are on the crystal's structure and ground state.", "The magnetic order is undecided, since the lowest states are too close to rank with confidence."]}, "run_times": {"this_property": ["r²SCAN+U finite-difference Γ-point phonons with their ground state (27 atoms, 48 k-points, spin-polarised): 51 min on 16 vCPUs (Intel Xeon).", "r²SCAN+U single point with Berry-phase polarisation, 82 runs (27 atoms, 80 k-points, spin-polarised): 34 s to 2.4 min each on 16 vCPUs, summing to 1.7 h.", "HSE06 single point (27 atoms, 18 k-points, spin-polarised): 15 min on 16 vCPUs (Intel Xeon).", "HSE06 DFPT permittivity and Born charges with their ground state (27 atoms, 18 k-points, further k-points of its own for the field's response, spin-polarised): 17 min on 32 vCPUs (Intel Xeon).", "PBEsol+U single point, 3 runs (27 atoms, spin-polarised): from 17 s (36 k-points) to 53 s (120 k-points) on 16 vCPUs (Intel Xeon), summing to 1.7 min.", "PBEsol+U search for the lowest filling of the orbitals (27 atoms, 8 k-points, spin-polarised, light settings): 2.9 min on 4 vCPUs (Intel Xeon).", "PBEsol+U relaxation (27 atoms, 36 k-points, spin-polarised, 9 steps): 55 s on 16 vCPUs (Intel Xeon).", "PBEsol+U single point with band energies, 2 runs (27 atoms, 120 k-points, spin-polarised): 31 s (bands at 115 k-points) and 39 s (bands at 23 k-points) on 16 vCPUs.", "PBEsol+U DFPT Γ-point phonons, permittivity and Born charges with their ground state (27 atoms, 48 k-points, 4×4×4 k-mesh for the field's response in a reduced basis, spin-polarised): 2.1 h on 16 vCPUs (Intel Xeon).", "Together these used 89 vCPU-hours."]}}